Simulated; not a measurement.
{"material": "C2/c Pd₅B₂(100) on R-3m Ti₅Al₂C₃(0001)", "family": "joints between two conductors", "design": {"substrate": "Ti5Al2C3", "film": "Pd5B2", "fit": 1}, "method": "One abrupt interface between two stoichiometric slabs in vacuum, at 0 K, with the film strained to the substrate. Indices are on the axes of each space group's standard setting. Each crystal was relaxed beforehand in r²SCAN+rVV10 in VASP. The learned potential PET-MAD ranked its faces and endings, and with D3 chose the arrangement, and but for magnetic metals and some other magnets set the film's thinning and inner displacements and each slab's far face, which DFT holds as they are. r²SCAN+rVV10 in our DFT code (PAW, 480 eV, dipole correction) relaxed up to 6 Å on each side of the interface, and the same atoms of each slab alone, for up to three pairs of endings. The values are those of the pair with the highest work of separation less the cost of its two cuts, which is the potential's less what the bare slabs gain in DFT.", "check_against_measurements": {"summary": "The works were compared with published values for 30 pairs. The 6 pairs of solid elements, whose values rest on estimated surface energies, were 0.27 J/m² off (root mean square), but the 24 of a metal on a carbide, nitride or boride, mostly measured as liquid drops and then raised by 28% (the median by which the solid metals' calculated surface energies exceed their liquids' measured surface tensions), were 1.3 J/m² too high on average, and their differences hardly beat predicting none (1.15 against 1.26 J/m²). The work functions of 41 faces, nearly all of elements, were 0.31 eV off, and 0.11 eV too low on average. Works between other compounds, and the distance, are unchecked. About a fifth of the library was added after this comparison: most of its magnets, ordered alloys and semimetals, every crystal of over 24 atoms, and those with Pr, Nd or a noble gas.", "properties": {"work of separation": {"bar": "missed, with an error in a change of 1.18 J/m², against a bar of 0.45 and 1.44 for predicting no change", "least_change_taken_as_resolved": "1.45 J/m²"}, "contact potential": {"bar": "missed, with an error in a change of 0.41 eV, against a bar of 0.30 and 0.82 for predicting no change", "least_change_taken_as_resolved": "0.45 eV"}}}, "warnings": ["Nothing tests how far the two crystals would react in time, or whether this interface could be grown. Other faces, endings or oxygen contents can give very different values."], "substrate": {"formula": "Ti5Al2C3", "space_group": "R-3m", "lattice_lengths_A": [3.061, 3.061, 48.44], "face": "(0001)", "cells_in_the_ending": 1, "outer_planes_before_relaxing": "Ti, C at 1.1 Å, Ti at 2.4 Å", "on_the_relaxed_bare_face": "each element's outermost atom lies at a depth of 0.0 Å for Ti, 1.0 Å for C and 7.0 Å for Al", "bare_work_function_eV": 4.81}, "film": {"formula": "Pd5B2", "space_group": "C2/c", "lattice_lengths_A": [12.818, 4.963, 5.477], "face": "(100)", "cells_in_the_ending": 1, "outer_planes_before_relaxing": "Pd₂, Pd₂B₂ at 1.3 Å, Pd₂ at 2.7 Å", "on_the_relaxed_bare_face": "each element's outermost atom lies at a depth of 0.0 Å for Pd and 1.3 Å for B", "note": "The lattice lengths are the unstrained crystal's, and the bare levels the strained film's.", "bare_work_function_eV": 4.49}, "fit": "3 cells of Pd₅B₂(100) on 10 of Ti₅Al₂C₃(0001), with [001] along [10-10], in 81.1 Å² and 184 atoms; the film is strained by +2.8% and −3.2% in the plane and +0.1% along its normal", "values": {"work_of_separation_J_per_m2": 4.33, "shortest_distance_across_A": 2.53, "contact_potential_eV": -0.33}, "standard_errors": {"work_of_separation_J_per_m2": 0.03, "contact_potential_eV": 0.17, "shortest_distance_across_A": 0.11}, "definitions": {"work_of_separation_J_per_m2": "The energy to part the interface into two relaxed slabs, with the film still strained.", "shortest_distance_across_A": "The shortest distance between an atom of the substrate and one of the film.", "contact_potential_eV": "The film's work function less the substrate's, on the bare faces that join.", "standard_errors": "Rough allowances for tied endings, a field in a slab, charge in r²SCAN's bands or a semimetal's gap on the k-mesh. They aren't statistical, and leave out the method's own error."}, "search": ["the learned potential PET-MAD, with D3's dispersion, relaxed 126 placings of 9 pairs of endings, and has a work of separation of 4.69 J/m² for this one", "Ti₅Al₂C₃ ends, before relaxing and in one cell of its face, in Ti, C at 1.1 Å, Ti at 2.4 Å", "Pd₅B₂ ends, before relaxing and in one cell of its face, in Pd₂, Pd₂B₂ at 1.3 Å, Pd₂ at 2.7 Å"], "other_endings": ["in the same DFT with Pd₅B₂ ending in Pd₂B₂, Pd₂ at 1.5 Å, Pd₂ at 2.4 Å, which ranks 0.02 J/m² behind: contact potential +0.00 eV and work of separation 4.32 J/m², with a bare work function of 4.82 eV for Pd₅B₂ and B–Ti nearest across (its joined cell's furthest atom, of B, moved 0.44 Å)", "in the same DFT with Pd₅B₂ ending in Pd₂, Pd₂B₂ at 1.4 Å, Pd₂ at 2.7 Å, which ranks 0.11 J/m² behind: contact potential −0.34 eV and work of separation 4.26 J/m², with a bare work function of 4.48 eV for Pd₅B₂ and Pd–Ti nearest across (its joined cell's furthest atom, of Pd, moved 1.24 Å; less sure, for a rearranged joined cell and a slab that may have changed form)", "another pair of endings ties with the first, in this ranking or in the potential's alone, so its values could have come first"], "bonding": "shortest distance across 2.53 Å (Pd–Ti, the film's atom first); contacts within 1.17 times their covalent radii and 0.7 Å of both atoms' shortest: Pd–Ti 32.0 per nm² at 2.53–3.28 Å", "structure": {"cell_A": [[0.0, 5.302, 0.0], [-15.305, 0.0, 0.0], [0.0, 0.0, 40.32]], "symbols": "Al Ti C Ti Al Ti C Ti C Ti Al Ti C Ti Al Ti C Ti C Ti Al Ti C Ti Al Ti C Ti C Ti Al Ti C Ti Al Ti C Ti C Ti Al Ti C Ti Al Ti C Ti C Ti Al Ti C Ti Al Ti C Ti C Ti Al Ti C Ti Al Ti C Ti C Ti Al Ti C Ti Al Ti C Ti C Ti Al Ti C Ti Al Ti C Ti C Ti Al Ti C Ti Al Ti C Ti C Ti Pd Pd B B Pd Pd Pd Pd B B Pd Pd Pd Pd Pd Pd B B Pd Pd Pd Pd B B Pd Pd Pd Pd Pd Pd B B Pd Pd Pd Pd B B Pd Pd Pd Pd Pd Pd B B Pd Pd Pd Pd B B Pd Pd Pd Pd Pd Pd B B Pd Pd Pd Pd B B Pd Pd Pd Pd Pd Pd B B Pd Pd Pd Pd B B Pd Pd Pd Pd", "substrate_atoms": 100, "positions_from_the_learned_potential_A": [[-10.71, 0.88, 6.66], [-12.24, 5.3, 8.89], [-12.24, 1.77, 10.05], [-10.71, 0.88, 11.19], [-12.24, 0.0, 13.44], [-10.71, 0.88, 15.73], [-12.24, 1.77, 16.8], [-12.24, 0.01, 18.1], [-10.72, 0.9, 19.4], [-12.25, 1.75, 20.55], [-12.24, 3.53, 6.66], [-13.77, 2.65, 8.89], [-13.77, 4.42, 10.05], [-12.24, 3.53, 11.19], [-13.77, 2.65, 13.44], [-12.24, 3.53, 15.73], [-13.77, 4.42, 16.8], [-13.77, 2.65, 18.09], [-12.23, 3.51, 19.44], [-13.77, 4.42, 20.43], [-7.65, 0.88, 6.66], [-9.18, 5.3, 8.89], [-9.18, 1.77, 10.05], [-7.65, 0.88, 11.19], [-9.18, 0.0, 13.44], [-7.65, 0.88, 15.73], [-9.18, 1.77, 16.79], [-9.18, 5.3, 18.07], [-7.62, 0.85, 19.39], [-9.15, 1.76, 20.39], [-9.18, 3.53, 6.66], [-10.71, 2.65, 8.89], [-10.71, 4.42, 10.05], [-9.18, 3.53, 11.19], [-10.71, 2.65, 13.44], [-9.18, 3.53, 15.73], [-10.72, 4.42, 16.8], [-10.72, 2.65, 18.09], [-9.17, 3.55, 19.35], [-10.68, 4.44, 20.46], [-4.59, 0.88, 6.66], [-6.12, 5.3, 8.89], [-6.12, 1.77, 10.05], [-4.59, 0.88, 11.19], [-6.12, 0.0, 13.44], [-4.59, 0.88, 15.73], [-6.12, 1.76, 16.8], [-6.13, 5.3, 18.08], [-4.6, 0.9, 19.35], [-6.1, 1.74, 20.5], [-6.12, 3.53, 6.66], [-7.65, 2.65, 8.89], [-7.65, 4.42, 10.05], [-6.12, 3.53, 11.19], [-7.65, 2.65, 13.44], [-6.12, 3.53, 15.73], [-7.65, 4.41, 16.8], [-7.64, 2.64, 18.08], [-6.15, 3.5, 19.4], [-7.67, 4.39, 20.5], [-1.52, 0.88, 6.66], [-3.06, 5.3, 8.89], [-3.06, 1.77, 10.05], [-1.53, 0.88, 11.19], [-3.06, 0.0, 13.44], [-1.53, 0.88, 15.73], [-3.06, 1.77, 16.8], [-3.05, 0.0, 18.09], [-1.55, 0.86, 19.43], [-3.09, 1.78, 20.46], [-3.06, 3.53, 6.66], [-4.59, 2.65, 8.89], [-4.59, 4.42, 10.05], [-3.06, 3.53, 11.19], [-4.59, 2.65, 13.44], [-3.06, 3.53, 15.73], [-4.59, 4.42, 16.8], [-4.6, 2.65, 18.07], [-3.05, 3.55, 19.4], [-4.62, 4.41, 20.4], [-13.77, 0.88, 6.66], [-15.3, 5.3, 8.89], [-15.3, 1.77, 10.05], [-13.77, 0.88, 11.19], [-15.3, 0.0, 13.44], [-13.77, 0.88, 15.73], [-0.0, 1.77, 16.8], [-0.01, 0.0, 18.09], [-13.77, 0.9, 19.37], [-0.02, 1.77, 20.43], [-15.3, 3.53, 6.66], [-1.53, 2.65, 8.89], [-1.53, 4.42, 10.05], [-15.3, 3.53, 11.19], [-1.53, 2.65, 13.44], [-0.0, 3.53, 15.73], [-1.53, 4.42, 16.8], [-1.53, 2.66, 18.1], [-0.01, 3.55, 19.37], [-1.53, 4.4, 20.56], [-2.33, 5.2, 33.66], [-1.17, 2.54, 33.66], [-3.03, 3.31, 33.19], [-0.47, 0.66, 33.2], [-3.91, 1.68, 32.34], [-14.89, 4.34, 32.34], [-2.16, 3.6, 31.22], [-1.34, 0.95, 31.22], [-2.81, 2.08, 29.93], [-0.69, 4.73, 29.93], [-3.81, 0.2, 29.81], [-15.0, 2.86, 29.81], [-1.41, 0.97, 28.55], [-2.09, 3.62, 28.55], [-14.97, 4.37, 27.5], [-3.86, 1.7, 27.5], [-0.68, 2.55, 27.09], [-2.84, 5.2, 27.1], [-1.59, 1.2, 25.77], [-1.97, 3.84, 25.78], [-14.7, 2.83, 25.13], [-4.19, 0.08, 25.12], [-0.36, 1.51, 23.87], [-3.16, 4.02, 23.87], [-1.38, 5.07, 23.27], [-2.02, 2.44, 22.94], [-3.89, 0.35, 22.51], [-14.8, 3.28, 22.51], [-7.43, 5.2, 33.66], [-6.27, 2.54, 33.66], [-8.13, 3.31, 33.19], [-5.57, 0.66, 33.2], [-9.01, 1.68, 32.34], [-4.69, 4.34, 32.34], [-7.26, 3.6, 31.22], [-6.44, 0.95, 31.22], [-7.92, 2.08, 29.93], [-5.79, 4.73, 29.93], [-8.91, 0.2, 29.81], [-4.79, 2.86, 29.81], [-6.51, 0.97, 28.55], [-7.19, 3.62, 28.55], [-4.77, 4.34, 27.5], [-8.93, 1.69, 27.5], [-5.79, 2.53, 27.04], [-7.92, 5.18, 27.05], [-6.7, 1.19, 25.72], [-7.02, 3.84, 25.72], [-4.46, 2.72, 25.09], [-9.25, 0.08, 25.1], [-5.46, 1.35, 23.79], [-8.25, 4.01, 23.79], [-6.5, 4.97, 22.96], [-7.22, 2.32, 22.98], [-9.12, 0.33, 22.49], [-4.6, 2.96, 22.49], [-12.53, 5.2, 33.66], [-11.37, 2.54, 33.66], [-13.24, 3.31, 33.19], [-10.67, 0.66, 33.2], [-14.11, 1.68, 32.34], [-9.79, 4.34, 32.34], [-12.36, 3.6, 31.22], [-11.54, 0.95, 31.22], [-13.02, 2.08, 29.93], [-10.89, 4.73, 29.93], [-14.01, 0.2, 29.81], [-9.89, 2.86, 29.81], [-11.61, 0.97, 28.55], [-12.3, 3.62, 28.55], [-9.85, 4.35, 27.5], [-14.04, 1.72, 27.5], [-10.86, 2.54, 27.09], [-13.03, 5.2, 27.1], [-11.75, 1.19, 25.78], [-12.13, 3.85, 25.78], [-9.52, 2.74, 25.12], [-14.32, 0.19, 25.14], [-10.55, 1.37, 23.87], [-13.35, 4.16, 23.88], [-11.69, 5.09, 22.97], [-12.33, 2.42, 23.27], [-14.21, 0.63, 22.52], [-9.82, 3.02, 22.51]], "relaxed_positions_A": [[-10.71, 0.88, 6.66], [-12.24, 5.3, 8.89], [-12.24, 1.77, 10.05], [-10.71, 0.88, 11.19], [-12.24, 0.0, 13.44], [-10.71, 0.88, 15.73], [-12.24, 1.77, 16.81], [-12.24, 0.0, 18.1], [-10.72, 0.89, 19.4], [-12.24, 1.75, 20.53], [-12.24, 3.53, 6.66], [-13.77, 2.65, 8.89], [-13.77, 4.42, 10.05], [-12.24, 3.53, 11.19], [-13.77, 2.65, 13.44], [-12.24, 3.53, 15.73], [-13.77, 4.42, 16.8], [-13.77, 2.65, 18.1], [-12.23, 3.52, 19.42], [-13.76, 4.41, 20.44], [-7.65, 0.88, 6.66], [-9.18, 5.3, 8.89], [-9.18, 1.77, 10.05], [-7.65, 0.88, 11.19], [-9.18, 0.0, 13.44], [-7.65, 0.88, 15.73], [-9.18, 1.77, 16.8], [-9.18, 5.3, 18.08], [-7.63, 0.86, 19.39], [-9.15, 1.77, 20.4], [-9.18, 3.53, 6.66], [-10.71, 2.65, 8.89], [-10.71, 4.42, 10.05], [-9.18, 3.53, 11.19], [-10.71, 2.65, 13.44], [-9.18, 3.53, 15.73], [-10.71, 4.42, 16.8], [-10.72, 2.65, 18.09], [-9.17, 3.55, 19.35], [-10.68, 4.43, 20.46], [-4.59, 0.88, 6.66], [-6.12, 5.3, 8.89], [-6.12, 1.77, 10.05], [-4.59, 0.88, 11.19], [-6.12, 0.0, 13.44], [-4.59, 0.88, 15.73], [-6.12, 1.77, 16.8], [-6.13, 5.3, 18.09], [-4.6, 0.9, 19.35], [-6.11, 1.75, 20.49], [-6.12, 3.53, 6.66], [-7.65, 2.65, 8.89], [-7.65, 4.42, 10.05], [-6.12, 3.53, 11.19], [-7.65, 2.65, 13.44], [-6.12, 3.53, 15.73], [-7.65, 4.42, 16.8], [-7.65, 2.65, 18.09], [-6.14, 3.51, 19.39], [-7.66, 4.4, 20.49], [-1.52, 0.88, 6.66], [-3.06, 5.3, 8.89], [-3.06, 1.77, 10.05], [-1.53, 0.88, 11.19], [-3.06, 0.0, 13.44], [-1.53, 0.88, 15.73], [-3.06, 1.77, 16.8], [-3.06, 0.0, 18.09], [-1.54, 0.87, 19.42], [-3.09, 1.78, 20.46], [-3.06, 3.53, 6.66], [-4.59, 2.65, 8.89], [-4.59, 4.42, 10.05], [-3.06, 3.53, 11.19], [-4.59, 2.65, 13.44], [-3.06, 3.53, 15.73], [-4.59, 4.42, 16.8], [-4.6, 2.65, 18.08], [-3.06, 3.55, 19.39], [-4.62, 4.42, 20.41], [-13.77, 0.88, 6.66], [-15.3, 5.3, 8.89], [-15.3, 1.77, 10.05], [-13.77, 0.88, 11.19], [-15.3, 0.0, 13.44], [-13.77, 0.88, 15.73], [-0.0, 1.77, 16.8], [-0.0, -0.0, 18.1], [-13.77, 0.89, 19.38], [-0.01, 1.76, 20.44], [-15.3, 3.53, 6.66], [-1.53, 2.65, 8.89], [-1.53, 4.42, 10.05], [-15.3, 3.53, 11.19], [-1.53, 2.65, 13.44], [0.0, 3.53, 15.73], [-1.53, 4.42, 16.81], [-1.53, 2.65, 18.1], [-0.01, 3.54, 19.38], [-1.53, 4.4, 20.53], [-2.33, 5.23, 33.66], [-1.18, 2.58, 33.66], [-3.04, 3.35, 33.2], [-0.47, 0.7, 33.2], [-3.92, 1.72, 32.35], [-14.9, 4.37, 32.35], [-2.16, 3.64, 31.23], [-1.35, 0.99, 31.22], [-2.82, 2.11, 29.93], [-0.69, 4.77, 29.93], [-3.81, 0.24, 29.81], [-15.0, 2.89, 29.81], [-1.41, 1.01, 28.55], [-2.1, 3.66, 28.55], [-14.97, 4.4, 27.5], [-3.86, 1.75, 27.5], [-0.67, 2.58, 27.08], [-2.85, 5.23, 27.1], [-1.54, 1.18, 25.79], [-2.01, 3.82, 25.79], [-14.74, 2.89, 25.11], [-4.11, 0.18, 25.13], [-0.38, 1.52, 23.85], [-3.16, 4.05, 23.87], [-1.4, 5.11, 23.23], [-2.04, 2.47, 22.96], [-3.9, 0.34, 22.52], [-14.84, 3.31, 22.5], [-7.43, 5.23, 33.66], [-6.28, 2.58, 33.66], [-8.14, 3.35, 33.2], [-5.57, 0.7, 33.2], [-9.02, 1.72, 32.35], [-4.69, 4.37, 32.35], [-7.26, 3.64, 31.23], [-6.45, 0.99, 31.22], [-7.92, 2.11, 29.93], [-5.79, 4.77, 29.93], [-8.92, 0.24, 29.81], [-4.8, 2.89, 29.81], [-6.51, 1.01, 28.55], [-7.2, 3.66, 28.55], [-4.77, 4.38, 27.49], [-8.94, 1.73, 27.49], [-5.79, 2.56, 27.06], [-7.93, 5.21, 27.06], [-6.64, 1.15, 25.74], [-7.08, 3.8, 25.74], [-4.53, 2.82, 25.08], [-9.18, 0.17, 25.08], [-5.46, 1.36, 23.77], [-8.26, 4.02, 23.77], [-6.5, 4.98, 22.99], [-7.23, 2.33, 23.0], [-9.12, 0.31, 22.47], [-4.61, 2.95, 22.47], [-12.53, 5.23, 33.66], [-11.38, 2.58, 33.66], [-13.24, 3.35, 33.2], [-10.67, 0.7, 33.2], [-14.12, 1.72, 32.35], [-9.79, 4.37, 32.35], [-12.37, 3.64, 31.23], [-11.55, 0.99, 31.22], [-13.02, 2.11, 29.93], [-10.89, 4.77, 29.93], [-14.02, 0.24, 29.81], [-9.9, 2.89, 29.81], [-11.62, 1.01, 28.55], [-12.3, 3.66, 28.55], [-9.86, 4.4, 27.5], [-14.05, 1.76, 27.5], [-10.87, 2.58, 27.1], [-13.05, 5.23, 27.09], [-11.71, 1.17, 25.79], [-12.18, 3.83, 25.79], [-9.61, 2.84, 25.13], [-14.28, 0.24, 25.12], [-10.56, 1.41, 23.87], [-13.35, 4.17, 23.85], [-11.69, 5.13, 22.97], [-12.33, 2.46, 23.23], [-14.19, 0.66, 22.5], [-9.82, 3.0, 22.52]], "largest_force_eV_per_A": 0.064}, "run_times": ["structure search with the learned potential PET-MAD and D3 (184 atoms): 485 s on 16 vCPUs (Intel Xeon).", "r²SCAN+rVV10 relaxation of a slab in our DFT code, 7 runs (84 to 184 atoms): 128 to 821 s each on 16 vCPUs (AMD EPYC, Intel Xeon).", "r²SCAN+rVV10 single point of a slab in our DFT code, 7 runs (84 to 184 atoms): 60 to 420 s each on 16 vCPUs (AMD EPYC, Intel Xeon)."]}